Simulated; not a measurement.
{"series": "Ions by the loss of X from Zn(SiH3)X, in the gas", "what_changes": "the ligand X", "about": "These values are gathered from the members' own records, and the series may have further members that aren't given here. A pair of members is compared in the methods that have both. The methods disagree on it if two put it in opposite orders, each by more than any stated margin, and it's otherwise too close to tell if one is within that margin. Signs are counted likewise. A percentage is null where the mean size is within the margin. Agreement between methods doesn't show that they're right.", "quantities": [{"quantity": "the threshold at 0 K of dissociative attachment, with the electron on what is lost, in eV", "methods_and_checks": ["A threshold is the least energy that an electron has to bring for the parts at rest, with no barrier or resonance calculated, and a negative one means that the step gives out energy. Single points in PySCF, in a triple-zeta basis with diffuse functions (quadruple zeta for CCSD(T)), on ωB97X-D3(BJ) structures, with a shared spin–orbit shift and, unless the value is vertical, zero-point energy. A member may never have been made. Each ion has the lowest form that any start reached. Other isomers weren't searched for, and may lie lower. Thresholds of attachment aren't checked against measurements."], "members": [{"member": "e⁻ + ZnH(SiH3) → Zn(SiH3) + H⁻ (X = H)", "ωB97M-V": 2.49, "PBE0-D3(BJ)": 2.49, "r²SCAN-D4": 2.48, "B2GP-PLYP-D3(BJ)": 2.61, "CCSD(T)": 2.54}, {"member": "e⁻ + ZnMe(SiH3) → Zn(SiH3) + CH3⁻ (X = Me)", "ωB97M-V": 3.0, "PBE0-D3(BJ)": 2.98, "r²SCAN-D4": 2.95, "B2GP-PLYP-D3(BJ)": 2.99, "CCSD(T)": 3.06}, {"member": "e⁻ + Zn(SiH3)2 → Zn(SiH3) + SiH3⁻ (X = SiH3, silyl)", "ωB97M-V": 1.44, "PBE0-D3(BJ)": 1.43, "r²SCAN-D4": 1.42, "B2GP-PLYP-D3(BJ)": 1.54, "CCSD(T)": 1.52}], "agreement": {"margin": 0.05, "all methods": {"on_each_member's_sign": {"agree": 3, "disagree": 0}, "on_each_pair's_order": {"agree": 3, "disagree": 0}}, "PBE0-D3(BJ) against ωB97M-V": {"on_each_member's_sign": {"agree": 3, "disagree": 0}, "on_each_pair's_order": {"agree": 3, "disagree": 0}, "mean_difference": -0.01, "mean_absolute_difference_as_percent_of_the_mean_size": 0.4, "mean_absolute_difference_in_changes_between_members_as_percent_of_their_mean_size": 1.3}, "r²SCAN-D4 against ωB97M-V": {"on_each_member's_sign": {"agree": 3, "disagree": 0}, "on_each_pair's_order": {"agree": 3, "disagree": 0}, "mean_difference": -0.0267, "mean_absolute_difference_as_percent_of_the_mean_size": 1.2, "mean_absolute_difference_in_changes_between_members_as_percent_of_their_mean_size": 2.6}, "B2GP-PLYP-D3(BJ) against ωB97M-V": {"on_each_member's_sign": {"agree": 3, "disagree": 0}, "on_each_pair's_order": {"agree": 3, "disagree": 0}, "mean_difference": 0.07, "mean_absolute_difference_as_percent_of_the_mean_size": 3.3, "mean_absolute_difference_in_changes_between_members_as_percent_of_their_mean_size": 8.3}, "CCSD(T) against ωB97M-V": {"on_each_member's_sign": {"agree": 3, "disagree": 0}, "on_each_pair's_order": {"agree": 3, "disagree": 0}, "mean_difference": 0.0633, "mean_absolute_difference_as_percent_of_the_mean_size": 2.7, "mean_absolute_difference_in_changes_between_members_as_percent_of_their_mean_size": 1.9}}}, {"quantity": "the threshold at 0 K of dissociative ionisation, in eV", "methods_and_checks": ["A threshold is the least energy that an electron has to bring for the parts at rest, with no barrier or resonance calculated, and a negative one means that the step gives out energy. Single points in PySCF, in a triple-zeta basis with diffuse functions (quadruple zeta for CCSD(T)), on ωB97X-D3(BJ) structures, with a shared spin–orbit shift and, unless the value is vertical, zero-point energy. A member may never have been made. Each ion has the lowest form that any start reached. Other isomers weren't searched for, and may lie lower. The check that follows covers only the members that are marked as within it. On 16 measured thresholds of dissociative ionisation (of halomethanes, three hydrides and three carbonyls), ωB97M-V is off by a mean of 0.25 eV (2.1%), which passes the limit of 3% that was set beforehand, as do its trends."], "members": [{"member": "e⁻ + ZnH(SiH3) → Zn(SiH3)⁺ + H + 2 e⁻ (X = H)", "ωB97M-V": 10.05, "PBE0-D3(BJ)": 9.97, "r²SCAN-D4": 10.2, "B2GP-PLYP-D3(BJ)": 9.9, "CCSD(T)": 10.09}, {"member": "e⁻ + ZnMe(SiH3) → Zn(SiH3)⁺ + CH3 + 2 e⁻ (X = Me)", "ωB97M-V": 9.85, "PBE0-D3(BJ)": 9.81, "r²SCAN-D4": 9.86, "B2GP-PLYP-D3(BJ)": 9.73, "CCSD(T)": 9.94}, {"member": "e⁻ + Zn(SiH3)2 → Zn(SiH3)⁺ + SiH3 + 2 e⁻ (X = SiH3, silyl)", "ωB97M-V": 9.68, "PBE0-D3(BJ)": 9.65, "r²SCAN-D4": 9.73, "B2GP-PLYP-D3(BJ)": 9.56, "CCSD(T)": 9.72}], "agreement": {"margin": 0.05, "all methods": {"on_each_member's_sign": {"agree": 3, "disagree": 0}, "on_each_pair's_order": {"agree": 3, "disagree": 0}}, "PBE0-D3(BJ) against ωB97M-V": {"on_each_member's_sign": {"agree": 3, "disagree": 0}, "on_each_pair's_order": {"agree": 3, "disagree": 0}, "mean_difference": -0.05, "mean_absolute_difference_as_percent_of_the_mean_size": 0.5, "mean_absolute_difference_in_changes_between_members_as_percent_of_their_mean_size": 13.5}, "r²SCAN-D4 against ωB97M-V": {"on_each_member's_sign": {"agree": 3, "disagree": 0}, "on_each_pair's_order": {"agree": 3, "disagree": 0}, "mean_difference": 0.07, "mean_absolute_difference_as_percent_of_the_mean_size": 0.7, "mean_absolute_difference_in_changes_between_members_as_percent_of_their_mean_size": 37.8}, "B2GP-PLYP-D3(BJ) against ωB97M-V": {"on_each_member's_sign": {"agree": 3, "disagree": 0}, "on_each_pair's_order": {"agree": 3, "disagree": 0}, "mean_difference": -0.13, "mean_absolute_difference_as_percent_of_the_mean_size": 1.3, "mean_absolute_difference_in_changes_between_members_as_percent_of_their_mean_size": 8.1}, "CCSD(T) against ωB97M-V": {"on_each_member's_sign": {"agree": 3, "disagree": 0}, "on_each_pair's_order": {"agree": 3, "disagree": 0}, "mean_difference": 0.0567, "mean_absolute_difference_as_percent_of_the_mean_size": 0.6, "mean_absolute_difference_in_changes_between_members_as_percent_of_their_mean_size": 13.5}}}, {"quantity": "the threshold at 0 K of dissociative attachment, with the electron on what remains, in eV", "methods_and_checks": ["A threshold is the least energy that an electron has to bring for the parts at rest, with no barrier or resonance calculated, and a negative one means that the step gives out energy. Single points in PySCF, in a triple-zeta basis with diffuse functions (quadruple zeta for CCSD(T)), on ωB97X-D3(BJ) structures, with a shared spin–orbit shift and, unless the value is vertical, zero-point energy. A member may never have been made. Each ion has the lowest form that any start reached. Other isomers weren't searched for, and may lie lower. Thresholds of attachment aren't checked against measurements."], "members": [{"member": "e⁻ + ZnH(SiH3) → Zn(SiH3)⁻ + H (X = H)", "ωB97M-V": 1.95, "PBE0-D3(BJ)": 1.82, "r²SCAN-D4": 1.95, "B2GP-PLYP-D3(BJ)": 1.91, "CCSD(T)": 1.94}, {"member": "e⁻ + ZnMe(SiH3) → Zn(SiH3)⁻ + CH3 (X = Me)", "ωB97M-V": 1.75, "PBE0-D3(BJ)": 1.66, "r²SCAN-D4": 1.61, "B2GP-PLYP-D3(BJ)": 1.73, "CCSD(T)": 1.79}, {"member": "e⁻ + Zn(SiH3)2 → Zn(SiH3)⁻ + SiH3 (X = SiH3, silyl)", "ωB97M-V": 1.58, "PBE0-D3(BJ)": 1.5, "r²SCAN-D4": 1.48, "B2GP-PLYP-D3(BJ)": 1.57, "CCSD(T)": 1.57}], "agreement": {"margin": 0.05, "all methods": {"on_each_member's_sign": {"agree": 3, "disagree": 0}, "on_each_pair's_order": {"agree": 3, "disagree": 0}}, "PBE0-D3(BJ) against ωB97M-V": {"on_each_member's_sign": {"agree": 3, "disagree": 0}, "on_each_pair's_order": {"agree": 3, "disagree": 0}, "mean_difference": -0.1, "mean_absolute_difference_as_percent_of_the_mean_size": 5.7, "mean_absolute_difference_in_changes_between_members_as_percent_of_their_mean_size": 13.5}, "r²SCAN-D4 against ωB97M-V": {"on_each_member's_sign": {"agree": 3, "disagree": 0}, "on_each_pair's_order": {"agree": 3, "disagree": 0}, "mean_difference": -0.08, "mean_absolute_difference_as_percent_of_the_mean_size": 4.5, "mean_absolute_difference_in_changes_between_members_as_percent_of_their_mean_size": 37.8}, "B2GP-PLYP-D3(BJ) against ωB97M-V": {"on_each_member's_sign": {"agree": 3, "disagree": 0}, "on_each_pair's_order": {"agree": 3, "disagree": 0}, "mean_difference": -0.0233, "mean_absolute_difference_as_percent_of_the_mean_size": 1.3, "mean_absolute_difference_in_changes_between_members_as_percent_of_their_mean_size": 8.1}, "CCSD(T) against ωB97M-V": {"on_each_member's_sign": {"agree": 3, "disagree": 0}, "on_each_pair's_order": {"agree": 3, "disagree": 0}, "mean_difference": 0.00667, "mean_absolute_difference_as_percent_of_the_mean_size": 1.1, "mean_absolute_difference_in_changes_between_members_as_percent_of_their_mean_size": 13.5}}}]}